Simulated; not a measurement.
{"property": "formation energy and charge levels of a defect in a 2D semiconductor or insulator", "host": "monolayer InSe (GaSe type)", "formula": "InSe", "defect": "Ag on a site of Se", "symbol": "Ag_Se", "series": ["Atoms on a site of Se, in monolayer InSe, with what is put in changing", "Monolayers with Ag on the site of an anion, with the host changing"], "method": "Plane-wave PAW DFT in our DFT code, on a free-standing monolayer that repeats only in its plane, with no symmetry and no vibrations. r²SCAN+rVV10 made 55 rough relaxations in a cell of 36 sites at one k-point, from different sites, remade bonds, random moves and net spins, and from the lowest neutral shapes among 120 relaxations in a learned potential. The search had no starts from the learned potential PET-MAD. In 3,051 other cases its starts gave a neutral form over 0.1 eV (4% of a typical gap) below the other first starts' in 1.0%, and such a form of another defect in 2.4%. That test covered only neutral states. r²SCAN+rVV10 relaxed the lowest few at each charge in the main cell of 144 sites at Γ, and HSE06, which has no dispersion here, relaxed the lowest few of those, and each charge's shape at the next. r²SCAN+rVV10 also tried HSE06's lowest. rev-vdW-DF2 relaxed only r²SCAN+rVV10's lowest, or failing that HSE06's. Each of these three functionals has its own lattice, which is held. Forces were brought under 0.025 eV/Å. The charges from −2 to +2 were tried. The screened hybrid is a single point on HSE06's structure. It is r²SCAN with a share of exact exchange that follows the sheet's calculated screening, from 14% at short range to 100% at long range. Spin–orbit coupling is only in the values that name it, which are single points with any moment along the normal. Each listed charge's lowest state in the main cell was tested by our DFT code's search for lower electronic states. A charged cell is corrected to a lone defect by our own form of the dielectric-slab correction (after Komsa and others, Phys. Rev. X 4, 031044), with r²SCAN+rVV10's static polarisabilities and the far atoms' potentials.", "lab_check_and_known_error": "This kind missed its lab check for levels, sites and ionisation energies, and passed it for the type of doping. The levels were measured by tunnelling in Mo and W dichalcogenides on substrates, while these sheets are free, and are themselves uncertain by 0.1 to 0.35 eV. With spin–orbit shifts added, HSE06's one-electron levels missed 21 measured depths by 0.30 eV on average (14% of the gap, against a mark of 10%), mostly by being shallower, and ordered 87% of clearly different pairs rightly. Its charge transition levels missed 12 by 0.29 eV (15%), the screened hybrid's by 0.27 (14%), and both ordered only 55% rightly. HSE06 had the measured type of doping in 24 of 26 cases, and the site, shape or spin in 10 of 14, some of them measured on thicker crystals, and two hosts' ionisation energies missed by 3% on average. Before doubtful measurements were set aside those were 25 of 29, 10 of 15 and, for three hosts, 6%. No formation energy was checked against a measurement. In r²SCAN+rVV10, and mostly in Mo and W dichalcogenides, a cell about twice as large moved formation energies and levels by 0.02 eV on average (under 1% of the mean energy or gap), though a shallow carrier's can move by 0.2. In that functional VASP repeated 49 formation energies to 0.02 eV on average (0.7% of their mean size), and 99 levels to under 0.01 eV (0.3% of the gap). In 59 cases from across this kind, a search with three times the starts found an HSE06 state that was over 0.1 eV lower (4% of a typical gap) at 10 of 195 charges, by up to 0.85 eV, though at none in a Mo or W dichalcogenide.", "definitions": "A defect counts as named while its guests stay near their sites and no other atom leaves its own by most of a bond. Other defects of the same atoms, such as swaps, weren't searched in full. Charge transition levels are thermodynamic, between the lowest shapes and spins found at each charge, and include the weakly screened energy of charging a sheet in vacuum. Of the band gaps, only the screened hybrid's and G₀W₀'s have that energy too, so a level just beyond another method's edge (a negative depth) can be inside a free sheet's gap. The screened hybrid's depths can be a few tenths of an eV too large, as its gap is mostly wider than G₀W₀'s and lacks spin–orbit coupling. A substrate or a dielectric would narrow the gap, and make donors and acceptors shallower. A carrier spreads over the cell if its mean weight on the outer half of the atoms is over 60% of that on all. A charge that is only such a carrier isn't counted, and a method that doesn't hold a charge has no value for its levels. A defect that is positive at mid-gap acts as a donor, and one that is negative as an acceptor, while a neutral one may still be a deep trap. There two charges are given where a level lies within 0.1 eV, and a neutral defect's spread carrier counts as given up. The screening length is 2π times the in-plane polarisability. One-electron levels are Kohn–Sham eigenvalues above that method's valence band, aligned by the far atoms with no charge correction. They're among the ten bands on either side of the last filled one, less those that spread over the cell. Without spin or spin–orbit coupling each holds two electrons. HSE06's solid reservoirs have r²SCAN+rVV10's cells, which are scaled to its own minimum unless they hold layers, chains or molecules. In a limit that is rich in one of the host's elements, the monolayer sets the other's, and no further compound is considered. A method in which the monolayer is unstable against its elements has no such limits. Heights count from the bent sheet, and nearest atoms are in Å from the defect's middle, with z along the normal. Moments are Hirshfeld's. A small v is a vacancy.", "notes": ["At the charge +2, r²SCAN+rVV10 didn't hold a further hole at the defect.", "At the charge -2, r²SCAN+rVV10 didn't hold a further electron at the defect."], "host_values": {"lattice_constants_Å": {"HSE06": [4.039], "r²SCAN+rVV10": [4.007], "rev-vdW-DF2": [4.049]}, "bonds_in_HSE06_Å": {"In–Se": [2.65], "In–In": [2.8]}, "band_gap_eV": {"HSE06": 2.27, "screened hybrid": 3.18, "r²SCAN+rVV10": 2.07, "rev-vdW-DF2": 1.46, "r²SCAN+rVV10 with spin–orbit coupling": 2.05, "G₀W₀ from r²SCAN, on HSE06's structure": 3.02}, "valence_band_from_the_vacuum_eV": {"HSE06": -6.43, "screened hybrid": -6.95, "r²SCAN+rVV10": -6.27, "rev-vdW-DF2": -6.16, "r²SCAN+rVV10 with spin–orbit coupling": -6.24}, "static_screening_length_in_r²SCAN+rVV10_Å": 40.1, "carriers_trapped_by_the_perfect_sheet": {"about": "In the same cells and methods, the sheet with no defect was searched for a pair of holes or of electrons that traps itself, from joined atoms and broken bonds, and in HSE06 for a single carrier, from a few distortions. A positive depth means that they are lower trapped than in the band, and a negative one that the state is metastable. No barrier to trapping was calculated, and none of this was checked against a measurement.", "states": [{"carriers": "a hole", "structure_in_HSE06": "No bond is made or broken. The largest moment is 0.09 μB, on Se.", "transition": "(+1/0)", "above_the_valence_band_eV": {"HSE06": -0.24, "screened hybrid": 0.2}}, {"carriers": "two holes", "structure_in_HSE06": "One In lies 1.09 Å outwards from a site of In, with 3 Se at 2.52 Å. One In lies 1.09 Å outwards from a site of In, with 3 Se at 2.52 Å. Those two sites are 2.80 Å apart, one above the other.", "transition": "(+2/0)", "above_the_valence_band_eV": {"HSE06": -0.41, "screened hybrid": -0.05, "r²SCAN+rVV10": -0.74}}]}, "formation_energy_eV_per_formula_unit": {"HSE06": -1.29, "r²SCAN+rVV10": -1.2, "rev-vdW-DF2": -0.89}}, "formation_energy_when_neutral_eV": {"from fcc Ag and solid Se (P3_121)": {"HSE06": 3.35, "r²SCAN+rVV10": 3.52, "rev-vdW-DF2": 2.96}, "on the two limits": "They are lower bounds, since a guest's own compounds with the host's elements may form first, which can raise them by several eV.", "In-rich, with Ag from fcc Ag": {"HSE06": 2.06, "r²SCAN+rVV10": 2.33, "rev-vdW-DF2": 2.07}, "Se-rich, with Ag from fcc Ag": {"HSE06": 3.35, "r²SCAN+rVV10": 3.52, "rev-vdW-DF2": 2.96}}, "charge_with_the_Fermi_level_at_mid_gap": {"HSE06": "+1", "screened hybrid": "+1", "r²SCAN+rVV10": "+1", "rev-vdW-DF2": "+1"}, "charges_stable_within_the_gap": {"HSE06": [1, 0, -1], "screened hybrid": [1, 0, -1]}, "charge_transition_levels": [{"transition": "(+1/0)", "from_the_vacuum_eV": {"HSE06": -5.09, "screened hybrid": -5.19, "r²SCAN+rVV10": -5.1, "rev-vdW-DF2": -5.17, "r²SCAN+rVV10 with spin–orbit coupling": -5.1}, "above_the_valence_band_eV": {"HSE06": 1.35, "screened hybrid": 1.75, "r²SCAN+rVV10": 1.17, "rev-vdW-DF2": 0.99, "r²SCAN+rVV10 with spin–orbit coupling": 1.14}, "below_the_conduction_band_eV": {"HSE06": 0.92, "screened hybrid": 1.43, "r²SCAN+rVV10": 0.9, "rev-vdW-DF2": 0.47, "r²SCAN+rVV10 with spin–orbit coupling": 0.91}}, {"transition": "(0/-1)", "from_the_vacuum_eV": {"HSE06": -4.38, "screened hybrid": -4.43, "r²SCAN+rVV10": -4.37, "rev-vdW-DF2": -4.53, "r²SCAN+rVV10 with spin–orbit coupling": -4.37}, "above_the_valence_band_eV": {"HSE06": 2.06, "screened hybrid": 2.52, "r²SCAN+rVV10": 1.9, "rev-vdW-DF2": 1.62, "r²SCAN+rVV10 with spin–orbit coupling": 1.87}, "below_the_conduction_band_eV": {"HSE06": 0.21, "screened hybrid": 0.66, "r²SCAN+rVV10": 0.17, "rev-vdW-DF2": -0.16, "r²SCAN+rVV10 with spin–orbit coupling": 0.17}}], "agreement_of_the_methods": "HSE06, r²SCAN+rVV10 and rev-vdW-DF2 agree on the sign of the formation energy from the elements, and span 0.56 eV, or 16% of the largest. HSE06, screened hybrid, r²SCAN+rVV10 and rev-vdW-DF2 agree on its charge at mid-gap. From the vacuum, the 4 functionals' (+1/0) levels span 0.10 eV, or 4% of HSE06's gap. From the vacuum, the 4 functionals' (0/-1) levels span 0.16 eV, or 7% of HSE06's gap.", "states": [{"charge": 1, "method": "HSE06", "net_spin_μB": 0, "structure": "One Ag lies 0.24 Å outwards from a site of Se, with 3 In at 2.84 Å.", "Bader_charges_e": ["Ag -0.15"], "one_electron_levels_in_the_gap_eV": {"HSE06": ["1.98 (×2): empty, 52% on In, 32% on Se, 16% on Ag"], "r²SCAN+rVV10 with spin–orbit coupling": ["1.64 (×4): empty"]}, "charge_correction_eV": 0.7, "nearest_atoms": ["Ag 0.00 0.00 2.78", "In 0.00 -2.37 1.20", "In -2.05 1.18 1.20", "In 2.05 1.18 1.20", "Se -1.97 -3.44 2.58", "Se -1.99 3.43 2.58", "Se 1.98 -3.44 2.58", "Se 3.96 0.01 2.58", "Se 1.99 3.43 2.58", "Se -3.96 0.01 2.58"]}, {"charge": 0, "method": "HSE06", "net_spin_μB": 1, "structure": "One Ag lies 0.27 Å outwards and 0.11 Å sideways from a site of Se, with 3 In at 2.74 and 2.76 (×2) Å.", "largest_moments_μB": ["In 0.21", "Ag 0.18", "In 0.08", "In 0.08", "In 0.05"], "Bader_charges_e": ["Ag -0.18"], "one_electron_levels_in_the_gap_eV": {"HSE06": ["0.01 (×2): up, filled, 64% on Se, 34% on In", "1.34: up, filled, 50% on In, 32% on Se, 18% on Ag", "2.26: up, empty, 51% on In, 34% on Se, 15% on Ag", "0.01: down, filled, 67% on Se, 33% on In", "0.08: down, filled, 55% on Se, 36% on In, 8% on Ag", "2.04: down, empty, 52% on In, 31% on Se, 17% on Ag"], "r²SCAN+rVV10 with spin–orbit coupling": ["0.02: filled", "0.06: filled", "1.28: filled", "1.72: empty", "1.98: empty"]}, "nearest_atoms": ["Ag 0.00 0.00 2.91", "In -0.32 -2.26 1.35", "In -2.11 0.85 1.34", "In 2.00 1.16 1.44", "Se -2.04 3.25 2.60", "Se 1.80 -3.39 2.60", "Se 4.05 -0.02 2.67", "Se 2.01 3.52 2.67"]}, {"charge": -1, "method": "HSE06", "net_spin_μB": 0, "structure": "One Ag lies 0.37 Å outwards and 0.08 Å sideways from a site of Se, with 3 In at 2.64 and 2.76 (×2) Å. Of the host's atoms, these have drawn together: In–In from 4.04 to 3.19 Å.", "Bader_charges_e": ["Ag -0.18"], "one_electron_levels_in_the_gap_eV": {"HSE06": ["0.12: filled, 66% on Se, 34% on In", "0.23: filled, 55% on Se, 38% on In, 7% on Ag", "1.44: filled, 51% on In, 31% on Se, 18% on Ag"], "r²SCAN+rVV10 with spin–orbit coupling": ["0.11 (×2): filled", "0.21 (×2): filled", "1.41 (×2): filled"]}, "charge_correction_eV": 0.65, "nearest_atoms": ["Ag 0.00 0.00 3.08", "In -2.09 0.65 1.40", "In -0.50 -2.12 1.39", "In 1.99 1.16 1.81", "Se 1.73 -3.29 2.59", "Se -1.99 3.16 2.60"], "next_states_found": [{"higher_by_eV": {"HSE06": 0.23}, "net_spin_μB": 2, "structure": "One Ag lies 0.27 Å outwards from a site of Se, with 3 In at 2.70 Å."}, {"higher_by_eV": {"HSE06": 0.33}, "net_spin_μB": 0, "structure": "One Ag lies 0.29 Å outwards from a site of Se, with 3 In at 2.69 (×2) and 2.72 Å. Its moments are opposed (a broken-symmetry state), so this isn't a true gap between multiplets."}]}], "run_times": ["r²SCAN+rVV10 single point in our DFT code (36 atoms): 12 s on 4 vCPUs (AMD EPYC).", "r²SCAN+rVV10 rough relaxations of the search, up to eight in turn, in our DFT code, 16 runs (36 atoms): 21 to 2,193 s each on 4 vCPUs (AMD EPYC 9755).", "relaxations with a learned potential, and not DFT (36 atoms): 6 s on one shared H100.", "r²SCAN+rVV10 single point in our DFT code, 5 runs (144 atoms): 79 to 289 s each on 16 vCPUs (AMD EPYC, AMD EPYC 9755).", "r²SCAN+rVV10 relaxation in our DFT code, 8 runs (144 atoms): 236 to 887 s each on 16 vCPUs (AMD EPYC 9755, Intel Xeon 6975P-C).", "HSE06 single point in our DFT code (144 atoms): 15 s on one H200.", "HSE06 relaxation in our DFT code, 9 runs (144 atoms): 16 to 42 s each on one H100.", "HSE06 search for a lower electronic state in our DFT code, 3 runs (144 atoms): 53 to 63 s each on one H100.", "r²SCAN+rVV10 search for a lower electronic state in our DFT code, 2 runs (144 atoms): 470 to 767 s each on 16 vCPUs (AMD EPYC 9755, Intel Xeon 6975P-C).", "screened hybrid single point in our DFT code (144 atoms): 53 s on one H200.", "screened hybrid single point with a search for a lower electronic state in our DFT code, 3 runs (144 atoms): 81 to 178 s each on one H100.", "rev-vdW-DF2 single point in our DFT code (144 atoms): 48 s on 16 vCPUs (AMD EPYC).", "rev-vdW-DF2 relaxation with a search for a lower electronic state in our DFT code, 3 runs (144 atoms): 204 to 570 s each on 16 vCPUs (AMD EPYC 9755, Intel Xeon 6975P-C).", "r²SCAN+rVV10 spin–orbit single point in our DFT code (144 atoms): 18 s on one H200.", "r²SCAN+rVV10 spin–orbit single point with a search for a lower electronic state in our DFT code, 3 runs (144 atoms): 29 to 54 s each on one H100.", "r²SCAN+rVV10 search for a lower electronic state in our DFT code, in which at least one calculation stopped for want of memory (144 atoms): 424 s on 16 vCPUs (Intel Xeon 6975P-C).", "r²SCAN+rVV10 search for a lower electronic state in our DFT code (144 atoms): 20 s on one H100."]}